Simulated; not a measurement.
{"formula": "Y6CO3N2", "space_group": "C2/m", "property": "relaxed structure and formation energy", "method": {"name": "r²SCAN", "program": "dft", "known_error": "On compounds other than oxides and halides in our tests, it missed measured formation enthalpies by 0.06 eV per atom and volumes by 1.6% on average. Its competing phases and elements may have used any of our builds. Put on one zero, their energies agreed within 0.13 meV per atom in nine of ten, but about one magnetic run in fifty ended in another state."}, "notes": ["A learned potential took the relaxation's first steps, and DFT finished it. No distortion of lower symmetry was looked for, except any that an order of spins or orbitals brings, so the crystal may be unstable against one.", "The hull is built from a list of measured and predicted phases of these elements, in the same method. Most of those were relaxed by a learned potential and then loosely by DFT, which in a few left the potential's cell as it was.", "In our tests the cohesive energies of 22 transition metals missed by 0.4 eV per atom on average, and a compound carries its elements' errors in proportion.", "The states at the Fermi level are averaged over about 0.1 eV.", "A label such as Y1 counts that element's sites, in the structure's order.", "The formation energy is relative to hcp Y (ferromagnetic in r²SCAN, unlike the real metal; the moments lower that metal by about 40 meV per Y atom), graphite, O₂ molecules and N₂ molecules.", "Our list of phases has no other structure of this formula, so none was compared."], "structure": {"cell": {"a": 5.981, "b": 10.362, "c": 5.97, "beta": 109.49}, "sites": [["Y", "4i", 0.2531, 0, 0.7578], ["Y", "8j", 0.2473, 0.1669, 0.2414], ["C", "2a", 0, 0, 0], ["O", "2d", 0, 0.5, 0.5], ["O", "4h", 0, 0.166, 0.5], ["N", "4g", 0, 0.3333, 0]], "relaxed_in": "r²SCAN", "before_relaxation": {"source": "a guess, made by putting other elements into another crystal's structure, and relaxing or resizing it with learned potentials", "space_group": "C2/m", "cell": {"a": 5.983, "b": 10.361, "c": 5.988, "beta": 109.45}, "sites": [["Y", "4i", 0.2535, 0, 0.7598], ["Y", "8j", 0.2465, 0.1667, 0.2393], ["C", "2a", 0, 0, 0], ["O", "2d", 0, 0.5, 0.5], ["O", "4h", 0, 0.1667, 0.5], ["N", "4g", 0, 0.3332, 0]]}}, "values": {"formation_energy_eV_per_atom": -2.406, "energy_above_hull_meV_per_atom": 3, "cohesive_energy_eV_per_atom": 6.61, "band_gap_eV": 0.0, "states_at_fermi_level_per_eV_per_atom": 0.19, "unenhanced_sommerfeld_coefficient_mJ_per_K2_per_mol_of_atoms": 0.45, "density_g_per_cm3": 5.92, "volume_Å3_per_atom": 14.53, "magnetic_order": "none", "dimensions_of_bonding": 3, "is_polar": false, "nearest_neighbours_Å": {"Y–N": 2.41, "Y–C": 2.42, "Y–O": 2.46}, "neighbours": {"Y1": "2 N at 2.41 Å, 1 C at 2.42 Å and 3 O at 2.46 Å [YN₂CO₃ octahedron]", "Y2": "2 N at 2.41 Å, 1 C at 2.42 Å and 3 O at 2.47 Å [YN₂CO₃ octahedron]", "C": "6 Y at 2.42 Å", "O1": "6 Y (2 at 2.46 and 4 at 2.47 Å)", "O2": "6 Y (2 at 2.46 and 4 at 2.47 Å)", "N": "6 Y at 2.41 Å"}, "shortest_distances_of_other_pairs_Å": {"Y–Y": 3.37}, "lowest_mixture_of_other_formulas": [{"formula": "Y6CO2N3", "space_group": "C2/m", "share_of_atoms": 0.6, "formation_energy_eV_per_atom": -2.206, "structure_is_from": "Alexandria"}, {"formula": "Y6C2O3N", "space_group": "C2/m", "share_of_atoms": 0.2, "formation_energy_eV_per_atom": -2.198, "structure_is_from": "Alexandria"}, {"formula": "Y2O3", "space_group": "Ia-3", "share_of_atoms": 0.167, "formation_energy_eV_per_atom": -3.871, "structure_is_from": "the Materials Project"}, {"formula": "Y", "share_of_atoms": 0.033}], "energy_above_that_mixture_meV_per_atom": 3}, "notes_on_the_results": {"notes": ["Through its 1 C, 3 O and 2 N, each Y shares edges with 12 Y, and corners with 6 Y (Y–N/C/O–Y 180°).", "The relaxed crystal is itself among the listed phases, one built by analogy with a form of Sc₆CO₃N₂.", "No lower state came from starting with parallel spins."]}, "run_times": {"relaxation_and_ground_state": ["The learned potential PET-MAD, first guess at the structure, which DFT may not use (12 atoms): 10 s on 4 vCPUs (AMD EPYC).", "r²SCAN single point, 2 runs (12 atoms): 11 s (60 k-points, spin-polarised) and 16 s (192 k-points, light settings) on 4 vCPUs (AMD EPYC).", "r²SCAN single point, 3 runs (12 atoms): from 10 s (192 k-points, spin-polarised, light settings) to 16 s (525 k-points) on 16 vCPUs (AMD EPYC), summing to 38 s.", "r²SCAN relaxation, 2 runs (12 atoms): 14 s (240 k-points, 5 steps) and 20 s (525 k-points, 4 steps) on 16 vCPUs (AMD EPYC).", "r²SCAN single point with band energies (12 atoms, 294 k-points, bands at 402 k-points): 21 s on 16 vCPUs (AMD EPYC).", "Together these used 27 vCPU-minutes."]}}